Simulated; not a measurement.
{"material": "amorphous SiO₂/largely crystalline HfO₂ with an oxide layer of 75% Zr and 25% Na", "family": "dipole layers between amorphous silica and largely crystalline hafnia", "design": {"dopant": "Zr", "codopant": "Na", "share": 25}, "added_cations_1e14_per_cm2": {"Na": 1.81, "Zr": 5.44}, "method": "Learned potentials made this structure. NEP89 quenched the two films, and PET-MAD relaxed them, and then, with every mass set to 25 u, melted the middle of the stack at 5000 K, held it at 3200 K for 4.5 ps, cooled it to 1400 K in 9 ps and then to 100 K, and relaxed it. r²SCAN at 500 eV (PAW, Γ point, dipole correction) then relaxed it for up to 12 steps, towards 0.12 eV/Å. Atoms tagged 0 stayed where the potentials put them, and those tagged 2 moved as one body. The undoped stacks' and crystalline oxides' values were calculated beforehand in the DFT code, with the same PAW files. A threshold shift is the vacuum step of a blank, which is the same stack with a layer of HfO₂, less this stack's.", "check_against_measurements": "This method missed its check: for six elements, differences between mean shifts were 0.32 V off, where 0.25 was allowed and predicting no change gives 0.44. That supports a large change's direction, and not its size. The other quantities are unchecked. No measured shift was compared for Na. No measured shift was compared for Zr.", "limits": "There is no silicon channel, gate metal or fixed charge, and the layer was put at the interface by hand. The potentials have no explicit long-range electrostatics. PET-MAD's energies favour large dipoles more than r²SCAN's do, so it probably exaggerates differences between layers. The slab's free faces can set its gap. The melt's height is fixed by an assumed volume for each oxide, which the added thickness mostly repeats.", "note": "This is one small glass. Its step scatters from glass to glass by 0.6 to 1.2 V, depending on the layer, so only the mean of many is a prediction. A state's shares are as the DFT code divides it among the atoms, and another division would give other shares.", "zero_of_the_shifts": "The blank only adds HfO₂ to HfO₂, which should shift nothing, yet its vacuum step lies 0.26 ± 0.05 V from that of the stack with no layer, for an unknown cause. So the zero of these shifts is unsure by about that much, and those from the blank were mostly more negative than the measured ones.", "threshold_shift_of_all_cells_V": {"mean": -0.462, "standard_error": 0.076, "cells": 128, "mean_from_the_stack_with_no_layer": -0.198}, "r2SCAN": {"vacuum_step_hafnia_less_silica_eV": -0.958, "slab_gap_eV": 4.177, "highest_filled_state_shares": {"Si": 0.01, "O": 0.95, "Hf": 0.02, "Zr": 0.01, "Na": 0.0}, "lowest_empty_state_shares": {"Si": 0.0, "O": 0.34, "Hf": 0.09, "Zr": 0.57, "Na": 0.0}, "threshold_shift_V": -0.586, "largest_force_left_eV_per_angstrom": 1.086, "dopants": {"Na": {"effective_coordination_number": 4.38, "oxygen_bond_angstrom": 2.373, "share_of_its_oxygens_on_Si": 0.7, "share_of_its_oxygens_on_Hf": 0.4}, "Zr": {"effective_coordination_number": 5.58, "oxygen_bond_angstrom": 2.109, "share_of_its_oxygens_on_Si": 0.14, "share_of_its_oxygens_on_Hf": 0.79}}, "Si_O_Si_bridges": 43, "oxygens_on_one_Si": 10, "O_O_bonds": 0}, "structure_from_the_learned_potentials": {"cell_angstrom": [10.5, 10.5, 29.0], "elements": "Si O Si Si Si O O O O Si O O Si O O O O O Si O O Si O O Si Si O Si O Si O O O O Si O O Si O Si O O O Si Si O Si Si Si O Si O O O Si O O O O O O O O Si O O O O O Si O O Hf O Hf O O O O O O Hf O O O Hf Hf O Hf O O Hf Hf Hf O O Hf O Hf O O Hf Hf Hf O Hf O O O Hf O O Hf Hf Hf O O O O O O Hf O O Hf O O O O O O O O O O Hf O O Hf Hf O O O O O O Zr O Na O O O Zr Zr O Zr O O O Na O O Zr Zr O", "tags": "000010011100010000011100110110011101101110000110110000111001101111001000221212122212212122222111211121122122221122122121122111222221111112111111111111111111111111111", "positions_angstrom": [[8.664, 9.329, 6.326], [10.185, 8.838, 6.265], [7.684, 6.596, 6.179], [7.259, 2.282, 8.605], [8.944, 8.48, 11.296], [2.057, 10.131, 6.247], [5.978, 1.662, 7.812], [1.12, 3.547, 12.326], [5.35, 7.721, 11.867], [2.786, 2.376, 9.157], [9.453, 3.037, 5.333], [3.985, 9.291, 7.723], [4.941, 5.082, 6.353], [10.25, 0.054, 9.353], [10.035, 4.465, 7.582], [1.264, 8.725, 8.311], [8.048, 9.364, 7.846], [1.68, 3.224, 8.379], [7.469, 8.053, 8.646], [3.424, 8.861, 19.301], [3.683, 7.377, 9.855], [1.112, 2.041, 11.718], [6.226, 5.941, 5.836], [8.746, 0.332, 5.716], [5.204, 4.4, 9.299], [4.287, 6.651, 11.242], [8.416, 2.32, 7.49], [9.241, 0.765, 10.412], [4.13, 3.22, 9.432], [5.539, 1.998, 6.266], [4.389, 0.881, 5.995], [0.764, 6.167, 12.192], [10.337, 8.18, 10.519], [7.884, 1.422, 9.825], [3.386, 0.126, 7.037], [2.231, 1.957, 10.583], [0.368, 4.777, 10.032], [2.026, 5.938, 6.2], [8.854, 10.12, 11.49], [5.211, 9.357, 11.799], [6.704, 3.688, 9.282], [6.88, 1.986, 5.343], [7.811, 8.13, 5.578], [4.512, 8.522, 9.024], [0.859, 4.606, 8.496], [8.868, 1.702, 16.812], [9.802, 1.543, 15.505], [1.22, 8.806, 6.69], [0.197, 4.797, 11.667], [5.164, 5.348, 10.626], [9.922, 4.499, 5.953], [8.8, 5.603, 5.557], [1.813, 5.718, 7.801], [5.887, 7.891, 8.505], [2.248, 9.908, 12.318], [9.192, 4.617, 12.272], [6.435, 9.927, 12.686], [4.932, 5.23, 7.956], [3.539, 5.602, 5.734], [1.911, 9.727, 10.716], [10.093, 1.9, 11.17], [0.9, 5.006, 5.436], [5.003, 9.633, 10.182], [0.728, 9.276, 9.718], [7.831, 8.0, 10.21], [8.661, 7.999, 12.8], [4.967, 3.49, 6.042], [1.839, 7.519, 5.947], [1.563, 0.871, 12.756], [8.409, 1.913, 5.919], [7.998, 6.759, 7.794], [3.024, 1.074, 8.28], [6.243, 5.205, 22.142], [7.355, 3.456, 21.851], [7.295, 8.762, 17.388], [10.076, 10.453, 21.654], [1.009, 3.407, 17.929], [7.685, 1.706, 23.665], [8.916, 1.905, 19.472], [4.876, 1.703, 23.617], [10.075, 3.448, 21.649], [3.579, 10.453, 23.24], [6.016, 5.367, 19.954], [2.106, 10.452, 21.848], [7.356, 10.458, 21.852], [10.13, 0.059, 19.512], [0.991, 1.702, 22.131], [8.631, 7.294, 18.137], [0.993, 8.703, 22.133], [2.434, 8.704, 23.663], [2.434, 1.705, 23.656], [8.831, 3.453, 23.238], [0.993, 5.202, 22.132], [3.297, 5.047, 16.937], [8.593, 8.416, 15.776], [0.718, 6.992, 17.931], [6.244, 8.707, 22.14], [6.108, 7.164, 17.892], [8.846, 4.589, 14.333], [5.913, 10.387, 17.858], [4.827, 10.456, 21.657], [4.672, 7.075, 19.369], [9.961, 7.036, 16.292], [8.83, 10.455, 23.24], [7.687, 5.204, 23.667], [4.705, 10.41, 19.554], [10.128, 1.704, 23.61], [4.877, 5.204, 23.616], [2.105, 6.953, 21.849], [6.24, 1.706, 22.141], [8.406, 10.051, 18.482], [4.507, 1.784, 14.448], [3.579, 6.952, 23.241], [3.577, 3.453, 23.24], [10.086, 6.777, 19.549], [10.074, 6.952, 21.65], [4.877, 8.702, 23.613], [9.765, 2.96, 14.68], [2.434, 5.203, 23.662], [6.612, 3.454, 18.337], [6.091, 1.562, 20.009], [8.833, 6.953, 23.241], [7.687, 8.709, 23.667], [0.886, 1.681, 19.996], [4.945, 3.425, 19.547], [1.217, 8.008, 15.727], [4.826, 6.953, 21.657], [10.129, 5.201, 23.606], [4.826, 3.453, 21.658], [2.106, 3.455, 21.845], [10.129, 8.698, 23.609], [8.895, 4.966, 19.155], [0.288, 8.67, 20.039], [5.9, 8.693, 20.025], [3.704, 1.713, 19.048], [7.912, 9.469, 14.007], [3.704, 4.886, 19.003], [7.355, 6.956, 21.857], [7.414, 1.516, 18.17], [10.287, 3.458, 19.505], [3.379, 2.979, 16.574], [8.394, 5.39, 16.258], [10.332, 5.992, 14.636], [1.045, 10.325, 18.099], [3.312, 10.273, 16.71], [0.772, 5.213, 20.086], [5.475, 3.349, 15.246], [0.872, 1.387, 15.891], [7.079, 4.431, 11.633], [2.565, 5.428, 15.143], [3.341, 6.242, 12.442], [3.86, 9.954, 12.506], [2.164, 8.633, 17.428], [2.025, 1.731, 17.594], [6.899, 4.066, 14.042], [1.757, 6.764, 13.775], [6.247, 1.891, 16.336], [3.475, 7.048, 17.579], [5.242, 4.938, 16.494], [2.037, 2.852, 14.501], [1.698, 8.702, 13.182], [6.388, 9.451, 15.47], [4.978, 0.375, 15.795], [7.269, 5.399, 17.992], [9.115, 0.418, 14.518]]}, "structure_after_r2SCAN": {"cell_angstrom": [10.5, 10.5, 29.0], "elements": "Si O Si Si Si O O O O Si O O Si O O O O O Si O O Si O O Si Si O Si O Si O O O O Si O O Si O Si O O O Si Si O Si Si Si O Si O O O Si O O O O O O O O Si O O O O O Si O O Hf O Hf O O O O O O Hf O O O Hf Hf O Hf O O Hf Hf Hf O O Hf O Hf O O Hf Hf Hf O Hf O O O Hf O O Hf Hf Hf O O O O O O Hf O O Hf O O O O O O O O O O Hf O O Hf Hf O O O O O O Zr O Na O O O Zr Zr O Zr O O O Na O O Zr Zr O", "tags": "000010011100010000011100110110011101101110000110110000111001101111001000221212122212212122222111211121122122221122122121122111222221111112111111111111111111111111111", "positions_angstrom": [[8.664, 9.329, 6.326], [10.185, 8.838, 6.265], [7.684, 6.596, 6.179], [7.259, 2.282, 8.605], [8.945, 8.499, 11.277], [2.057, 10.131, 6.247], [5.978, 1.662, 7.812], [1.07, 3.586, 12.256], [5.277, 7.799, 11.887], [2.797, 2.386, 9.153], [9.453, 3.037, 5.333], [3.985, 9.291, 7.723], [4.941, 5.082, 6.353], [10.229, 0.058, 9.315], [10.035, 4.465, 7.582], [1.264, 8.725, 8.311], [8.048, 9.364, 7.846], [1.68, 3.224, 8.379], [7.469, 8.053, 8.646], [3.247, 8.646, 19.029], [3.689, 7.372, 9.84], [1.085, 2.07, 11.679], [6.226, 5.941, 5.836], [8.746, 0.332, 5.716], [5.207, 4.423, 9.307], [4.297, 6.663, 11.232], [8.416, 2.32, 7.49], [9.238, 0.775, 10.381], [4.135, 3.236, 9.447], [5.539, 1.998, 6.266], [4.389, 0.881, 5.995], [0.688, 6.204, 12.044], [10.335, 8.214, 10.503], [7.855, 1.424, 9.837], [3.386, 0.126, 7.037], [2.236, 1.976, 10.579], [0.335, 4.776, 9.981], [2.026, 5.938, 6.2], [8.877, 10.148, 11.489], [5.166, 9.431, 11.762], [6.698, 3.684, 9.269], [6.88, 1.986, 5.343], [7.811, 8.13, 5.578], [4.512, 8.522, 9.024], [0.859, 4.606, 8.496], [9.213, 1.97, 16.886], [9.889, 1.638, 15.419], [1.22, 8.806, 6.69], [0.123, 4.808, 11.586], [5.205, 5.372, 10.626], [9.922, 4.499, 5.953], [8.8, 5.603, 5.557], [1.813, 5.718, 7.801], [5.887, 7.891, 8.505], [2.225, 9.934, 12.268], [9.094, 4.581, 12.081], [6.406, 10.082, 12.546], [4.932, 5.23, 7.956], [3.539, 5.602, 5.734], [1.928, 9.774, 10.657], [10.079, 1.934, 11.098], [0.9, 5.006, 5.436], [4.951, 9.669, 10.15], [0.727, 9.299, 9.701], [7.822, 8.039, 10.204], [8.64, 8.052, 12.779], [4.967, 3.49, 6.042], [1.839, 7.519, 5.947], [1.496, 0.875, 12.704], [8.409, 1.913, 5.919], [7.998, 6.759, 7.794], [3.024, 1.074, 8.28], [6.151, 5.052, 21.604], [7.262, 3.302, 21.313], [7.049, 8.644, 17.056], [9.984, 10.3, 21.116], [1.097, 3.422, 17.48], [7.593, 1.553, 23.127], [8.703, 1.697, 19.303], [4.784, 1.549, 23.079], [9.983, 3.295, 21.112], [3.486, 10.299, 22.702], [5.972, 5.185, 19.402], [2.014, 10.298, 21.31], [7.264, 10.304, 21.314], [9.944, -0.086, 19.032], [0.899, 1.549, 21.593], [8.376, 7.185, 17.808], [0.901, 8.549, 21.595], [2.342, 8.55, 23.125], [2.342, 1.552, 23.119], [8.738, 3.299, 22.7], [0.901, 5.048, 21.594], [2.926, 4.888, 16.798], [8.474, 8.442, 15.532], [0.524, 6.751, 17.512], [6.152, 8.553, 21.602], [5.855, 7.072, 17.425], [8.727, 4.53, 14.096], [5.763, 10.294, 17.449], [4.735, 10.302, 21.119], [4.473, 6.877, 18.95], [9.768, 6.984, 15.936], [8.738, 10.302, 22.702], [7.595, 5.05, 23.13], [4.515, 10.194, 19.078], [10.036, 1.55, 23.072], [4.785, 5.051, 23.078], [2.013, 6.799, 21.312], [6.148, 1.552, 21.603], [8.28, 9.98, 17.972], [4.286, 1.93, 14.498], [3.487, 6.798, 22.704], [3.484, 3.299, 22.702], [9.856, 6.582, 19.088], [9.981, 6.798, 21.112], [4.785, 8.549, 23.075], [9.756, 2.99, 14.538], [2.342, 5.049, 23.124], [6.354, 3.275, 17.569], [5.975, 1.493, 19.448], [8.741, 6.8, 22.703], [7.595, 8.556, 23.129], [0.759, 1.568, 19.341], [4.679, 3.206, 18.927], [1.088, 7.943, 15.446], [4.734, 6.8, 21.119], [10.036, 5.047, 23.069], [4.734, 3.3, 21.12], [2.014, 3.301, 21.307], [10.037, 8.545, 23.071], [8.702, 4.778, 18.59], [0.181, 8.508, 19.481], [5.849, 8.577, 19.491], [3.454, 1.463, 18.988], [7.877, 9.572, 13.889], [3.541, 4.893, 18.858], [7.263, 6.803, 21.319], [7.353, 1.393, 17.843], [10.057, 3.311, 18.893], [3.677, 2.864, 16.914], [8.197, 5.445, 15.859], [10.225, 5.929, 14.356], [0.863, 10.216, 17.634], [3.28, 10.167, 16.648], [0.561, 5.006, 19.558], [5.58, 3.247, 15.367], [1.005, 1.385, 15.579], [7.007, 3.814, 11.606], [2.323, 5.191, 14.961], [3.304, 6.204, 12.371], [3.841, 10.063, 12.512], [1.955, 8.493, 17.197], [1.947, 1.569, 17.443], [6.819, 3.868, 13.889], [1.694, 6.698, 13.65], [6.546, 1.427, 15.774], [3.219, 6.877, 17.254], [4.988, 4.949, 16.276], [2.109, 2.952, 14.297], [1.726, 8.672, 13.063], [6.197, 9.236, 15.118], [4.851, 0.227, 15.443], [6.976, 5.33, 17.554], [9.046, 0.494, 14.595]]}, "run_times": ["melt and quench of 2 cells with the learned potential PET-MAD, 64 runs (165 atoms): 2,110 to 6,546 s each on 4 vCPUs (AMD EPYC, Intel Xeon).", "r²SCAN relaxation, 128 runs (165 atoms): 109 to 1,124 s each on 16 vCPUs (AMD EPYC, Intel Xeon).", "HSE06 single point, 4 runs (165 atoms): 453 to 757 s each on 16 vCPUs (AMD EPYC)."]}